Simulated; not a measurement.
{"formula": "Zr2IrZn6", "space_group": "P-3m1", "property": "electric field gradients and quadrupole couplings", "method": {"name": "r²SCAN", "program": "dft", "known_error": "These runs use's own PAW data, which differ from the ground state's."}, "notes": ["The gradients are for atoms at rest. Vzz is the tensor's principal value of largest size. A coupling is the size of eQVzz/h, for the isotope's tabulated quadrupole moment Q (Stone, IAEA, INDC(NDS)-0833, 2021).", "Spin–orbit coupling is left out, which can move the gradients at and beside Ir. In our tests it moved some heavy elements' by next to nothing, and Bi's in Bi₂Se₃ by over half."], "caution": "Some of these results are doubtful; see the notes after them.", "structure": {"cell": {"a": 5.43, "c": 5.57}, "sites": [["Zr", "2d", "1/3", "2/3", 0.1409], ["Ir", "1a", 0, 0, 0], ["Zn", "6i", 0.1791, 0.8209, 0.6689]], "relaxed_in": "r²SCAN", "starting_structure": "a calculated one from the Alexandria database"}, "values": {"sites": {"Zr": {"Vzz_1e21_V_per_m2": 6.3, "asymmetry": 0.0, "isotope": "91Zr", "quadrupole_coupling_size_MHz": 26.8, "highest_NQR_line_MHz": 8.04}, "Ir": {"Vzz_1e21_V_per_m2": 3.31, "asymmetry": 0.0, "Vzz_axis": "along c", "isotope": "191Ir", "quadrupole_coupling_size_MHz": 65.4, "highest_NQR_line_MHz": 32.7}, "Zn": {"Vzz_1e21_V_per_m2": -2.95, "asymmetry": 0.16, "isotope": "67Zn", "quadrupole_coupling_size_MHz": 8.7, "highest_NQR_line_MHz": 2.6}}}, "ground_state": {"method": "r²SCAN", "program": "dft", "energy_above_hull_meV_per_atom": 93, "magnetic_order": "none"}, "notes_on_the_results": {"notes": ["By Löwdin's projections in the DFT code, Ir's d orbitals hold 8.36 electrons, and dxy + dx²−y² − (dxz + dyz)/2 − dz² is −0.12, with z along the axis of Vzz. These counts move charge from anions to cations, so they compare only between sites with like neighbours, and to about 0.03 electron. A positive imbalance makes Vzz more positive, but uneven p orbitals, which aren't counted, often outweigh it.", "The gradient at Ir is less sure than the known error says.", "At Zr and Zn, a coarser mesh of k-points may change the gradient by up to a quarter, or by 0.04 × 10²¹ V/m² where it is small."]}, "run_times": {"this_property": ["r²SCAN single point with electric field gradients (9 atoms, 15×15×15 k-mesh): 2.0 min on 4 vCPUs (Intel Xeon).", "r²SCAN single point with electric field gradients on a coarser k-mesh as a check (9 atoms, 1,440 k-points): 64 s on 4 vCPUs (Intel Xeon).", "r²SCAN single point (9 atoms, 9×9×9 k-mesh): 38 s on 4 vCPUs (Intel Xeon).", "Together these used 15 vCPU-minutes."]}}